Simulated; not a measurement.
{"formula": "C10H11F3O2S", "space_group": "P2_1", "property": "refractive index and optical absorption", "method": {"name": "r²SCAN+rVV10 by independent particles, moved to HSE06's gap, without excitons, local fields, phonons or spin–orbit coupling", "program": "dft", "known_error": "In our tests on three crystals of molecules or rare-gas atoms the refractive index was 6 to 9% too high, partly because their relaxed cells are denser than the measured ones."}, "notes": ["Local fields, which are strong in a molecule or a molecular ion, would lower the index most along its bonds, and can halve the birefringence, though they hardly changed a carbonate's.", "The onsets rest on HSE06's gap, which is too narrow in such crystals, and leave out excitons, which lower a real edge and so take back much of that error, or reverse it. In our two tests, that gap lay 0.3 and 0.4 eV above the measured edge of absorption.", "Coordinates of k are in the reciprocal axes of the conventional cell.", "The remaining notes are on the crystal's structure and ground state.", "In a crystal of molecules, the gap in r²SCAN+rVV10 was typically 35 to 45% narrower than by G₀W₀ in our tests."], "structure": {"cell": {"a": 6.172, "b": 8.859, "c": 9.7, "beta": 102.22}, "sites": [["C", "2a", 0.0076, 0, 0.2113], ["C", "2a", 0.1137, 0.9083, 0.3413], ["C", "2a", 0.2503, 0.9765, 0.8048], ["C", "2a", 0.2694, 0.8842, 0.6925], ["C", "2a", 0.3557, 0.4753, 0.2912], ["C", "2a", 0.3767, 0.5645, 0.177], ["C", "2a", 0.3627, 0.8984, 0.3538], ["C", "2a", 0.3992, 0.1709, 0.9893], ["C", "2a", 0.4252, 0.0692, 0.8707], ["C", "2a", 0.4659, 0.8876, 0.6434], ["H", "2a", 0.1038, 0.2596, 0.6274], ["H", "2a", 0.0753, 0.9689, 0.432], ["H", "2a", 0.0973, 0.977, 0.8426], ["H", "2a", 0.1326, 0.812, 0.6433], ["H", "2a", 0.2048, 0.4755, 0.3312], ["H", "2a", 0.2375, 0.6339, 0.126], ["H", "2a", 0.2356, 0.2233, 0.968], ["H", "2a", 0.4019, 0.8453, 0.2604], ["H", "2a", 0.4162, 0.1081, 0.0879], ["H", "2a", 0.4466, 0.0071, 0.3731], ["H", "2a", 0.4752, 0.7596, -0.0073], ["O", "2a", 0.0239, 0.7624, 0.327], ["O", "2a", 0.2667, 0.2725, 0.5082], ["S", "2a", 0.4911, 0.7723, 0.497], ["F", "2a", 0.0444, 0.9375, 0.0916], ["F", "2a", 0.0839, 0.1424, 0.2166], ["F", "2a", 0.2136, 0.5071, 0.8013]], "relaxed_in": "r²SCAN+rVV10", "starting_structure": "a measured one from the Crystallography Open Database"}, "values": {"refractive_index_at_long_wavelengths": 1.68, "electronic_permittivity": 2.81, "refractive_index_at_589_nm": 1.71, "refractive_index_at_589_nm_by_polarisation": {"along b": 1.65, "at 51° from c": 1.7, "at 39° from a": 1.78}, "birefringence_at_long_wavelengths": 0.118, "birefringence_at_589_nm": 0.13, "abbe_number": 30, "onset_of_direct_absorption_at_1_per_μm_eV": 4.7, "onset_above_band_gap_eV": 0.03, "onset_of_direct_absorption_at_10_per_μm_eV": 5.02, "direct_absorption_at_589_nm_per_μm": 0, "efficiency_of_an_ideal_solar_cell_0.5_μm_thick_by_direct_absorption_percent": 0.0}, "ground_state": {"method": "r²SCAN+rVV10", "program": "dft", "energy_above_hull_meV_per_atom": 233, "magnetic_order": "none"}, "notes_on_the_results": {"notes": ["Every transition is moved up by 0.90 eV, which makes the least direct gap 4.67 eV, as in HSE06. That is also its band gap.", "The transition across r²SCAN+rVV10's least direct gap, at the zone-boundary point k = (0.5, 0, 0), is weak: its Kane energy 2|p|²/m is 0.20 eV, as a mean over polarisations. The first transition at that point whose mean Kane energy is 1 eV or more lies 1.36 eV higher.", "Some polarisation reaches 1 per μm at 4.67 eV, and at 5.07 eV all of them do, a spread of 0.40 eV. The first polarisation lies along b and the last nearly perpendicular to the bc plane, 90° apart.", "Up to 12 eV, the mean ε₂, smoothed by 0.1 eV, has peaks of 2.4 at 5.2 eV, 4.5 at 6.3 eV, 0.93 at 6.9 eV and 0.91 at 8.2 eV.", "The remaining notes are on the crystal's structure and ground state.", "Its volume ends 8% smaller than in the measured structure from which it began. The calculation leaves out thermal and zero-point expansion."]}, "run_times": {"this_property": ["HSE06 single point with band energies (54 atoms, 12 k-points, bands at 6 k-points): 25 s on 16 vCPUs (AMD EPYC).", "r²SCAN+rVV10 single point with independent-particle optics (54 atoms, 36 k-points, 218 bands, k·p interpolation between the k-points): 38 s on 16 vCPUs (AMD EPYC).", "r²SCAN+rVV10 single point with independent-particle optics (54 atoms, 36 k-points, 1 k-point for the optics, 81 empty bands): 33 s on 16 vCPUs (AMD EPYC).", "Together these used 26 vCPU-minutes."]}}